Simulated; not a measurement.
{"formula": "CrSeBr", "space_group": "P3m1", "property": "magnetocrystalline anisotropy and orbital moments", "method": {"name": "r²SCAN with spin–orbit coupling, in the projected form, by second variation", "program": "dft", "known_error": "On insulators with first-row d³ or high-spin d⁵ ions in our tests, it missed the measured anisotropy by up to 0.35 meV per magnetic atom. On eight of those in the DFT code, second variation missed by up to 0.13 meV, which was half of that crystal's measured value, and gave the wrong sign for one with a tiny anisotropy. r²SCAN has no unique form for spins that can tilt. On 60 random magnets with small cells, in the DFT code but with older PAW data and coarser k-meshes, the spin–orbit part in its multicollinear form, which we trust less, differed from the projected form's by a median of 21%, and had the other sign for 6. In the projected form, second variation came within 10% of self-consistent runs for 56 of the 58 of those that had both."}, "notes": ["The anisotropy is for 0 K, and includes the dipolar energy. We haven't tested the orbital moments against measurements.", "The remaining notes are on the crystal's structure and ground state.", "Without a U, the gap in r²SCAN+rVV10 of a compound with moments on an open d shell can be several times too narrow.", "r²SCAN+rVV10 can choose the wrong magnetic order, or give one to a crystal that really has none."], "caution": "Some of these results are doubtful; see the notes after them.", "structure": {"cell": {"a": 3.606, "c": 6.159}, "sites": [["Cr", "1a", 0, 0, 0], ["Se", "1b", "1/3", "2/3", 0.2175], ["Br", "1c", "2/3", "1/3", 0.7431]], "relaxed_in": "r²SCAN+rVV10", "starting_structure": "a calculated one from the Alexandria database"}, "values": {"anisotropy_constant_MJ_per_m3": -0.3, "anisotropy_energy_meV_per_magnetic_atom": -0.13, "easy_plane_at_right_angles_to": "c", "direction_is_clear_of_the_known_error": false, "field_that_turns_it_out_of_the_plane_T": 1.5, "spin_magnetisation_T": 0.5, "orbital_moments_μB": {"spins along c": {"Cr": 0.004, "Se": 0.008}, "spins along a": {"Cr": 0.005, "Se": 0.009}}}, "ground_state": {"method": "r²SCAN+rVV10", "program": "dft", "energy_above_hull_meV_per_atom": 0, "magnetic_order": "ferromagnetic"}, "notes_on_the_results": {"notes": ["Spin–orbit coupling is added to the collinear state by second variation. In r²SCAN the spin moments within atomic spheres are Cr 2.94, Se −0.17 μB. Without spin–orbit coupling, and on a rough k-mesh, the gap is about 1.4 eV.", "The spins come out lying in the plane at right angles to c. Along c they cost 0.130 meV per magnetic atom more, so K = −0.301 MJ/m³, to within about 0.052 from the k-points and their smearing. In our tests on insulators semilocal functionals have missed by as much as this K, so which direction is easiest is in some doubt.", "In meV per magnetic atom, the energy along a less that along c is made of −0.085 from spin–orbit coupling in second variation and −0.045 from the dipolar fields between the atoms (without a sample's shape). Half the change in each element's spin–orbit energy is Cr +0.049, Se −0.136, Br +0.008. That splits what two elements cause together equally between them, and would add up to the first part if second order were exact.", "Orbital moments are means over a site's atoms, projected on orthogonalised (Löwdin) atomic orbitals, in second variation, and positive where parallel to the atom's spin.", "As a magnet it has no easy axis, and so no magnetic hardness.", "The dipolar part is summed over the spin density of the run without spin–orbit coupling. It leaves out each atom's field on itself, taking an atom to be all the points that lie nearest to it. With touching spheres as the atoms, it would be −0.044 meV per magnetic atom, in place of −0.045.", "In its projected form, r²SCAN sees the spin density only along the direction that is being tested, so a tilt of the spins away from that direction has no exchange field.", "The finest k-mesh has 1,568 points, with a smearing of 0.05 eV. The directions are compared by their free energies at that smearing. The PAW data and the cutoff, of 528 eV, are the defaults of the DFT code.", "The remaining notes are on the crystal's structure and ground state.", "The gap depends on the magnetic order: on the k-points of the final runs in r²SCAN+rVV10, an order with opposed spins at +0.9 meV per Cr has a gap about 0.3 eV wider than the given order's."]}, "run_times": {"this_property": ["r²SCAN single point (3 atoms, 196 k-points, spin-polarised): 8 s on 4 vCPUs (Intel Xeon).", "NumPy and SciPy, dipolar sum over the spin density: 2 s on 4 vCPUs (Intel Xeon).", "r²SCAN single point with force-theorem magnetic anisotropy, continued from the converged state (3 atoms, 196 k-points, 1,568-point k-mesh for the non-self-consistent bands, spin-polarised): 43 s on 4 vCPUs (Intel Xeon).", "Together these used 3.5 vCPU-minutes."]}}